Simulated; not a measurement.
{"formula": "Sr2GdMoO6", "space_group": "P2_1/c", "property": "effective masses", "method": {"name": "r²SCAN+U without spin–orbit coupling or phonons, as the bare bands' conductivity masses, averaged over each edge's carriers at 300 K", "program": "The DFT code and BoltzTraP2 26.3.1"}, "notes": ["A carrier's mass is the harmonic mean over directions.", "The distance to the next band is the least at one k-point, among the states within 0.1 eV of the edge.", "Spin–orbit coupling on its heavy atoms can change the masses markedly.", "The moments are held in their order, which a real crystal may have lost at 300 K. Another order, even of nearly the same energy, can halve or double a heavy mass.", "These masses can depend strongly on the U, and with the same U two codes differed by a quarter in one of our tests. Real carriers in such a crystal may hop as small polarons, which are left out.", "The remaining notes are on the crystal's structure and ground state.", "The gap in r²SCAN+U may be too narrow, but a U on Mo or W can also open a gap in a crystal that is really a metal.", "r²SCAN+U can choose the wrong magnetic order, or give one to a crystal that really has none."], "caution": "Some of these results are doubtful; see the notes after them.", "values": {"electron_mass_mₑ": 1.8, "electron_masses_by_direction_mₑ": {"at 26° from [101]": 1.6, "along b": 1.8, "at 9° from [10−1]": 1.9}, "electron_density_of_states_mass_mₑ": 3.7, "effective_density_of_conduction_states_at_300_K_per_cm3": 1.8e+20, "distance_to_the_next_conduction_band_of_its_spin_eV": 0.0, "hole_mass_mₑ": 6.5, "hole_masses_by_direction_mₑ": {"at 6° from a": 4.5, "along b": 4.7, "at 6° from the normal to the ab plane": 36}, "hole_density_of_states_mass_mₑ": 9.2, "effective_density_of_valence_states_at_300_K_per_cm3": 7e+20, "distance_to_the_next_valence_band_of_its_spin_eV": 0.0}, "structure": {"cell": {"a": 5.849, "b": 5.948, "c": 10.002, "beta": 125.39}, "sites": [["Sr", "4e", 0.2657, 0.0386, 0.7504], ["Gd", "2a", 0, 0, 0], ["Mo", "2d", 0.5, 0, 0.5], ["O", "4e", 0.1866, 0.023, 0.2744], ["O", "4e", 0.2761, 0.7022, 0.0453], ["O", "4e", 0.3518, 0.2299, 0.0508]], "relaxed_in": "r²SCAN+U (U = 2.7 eV on Mo)", "starting_structure": "a calculated one from the Materials Project"}, "ground_state": {"method": "r²SCAN+U", "program": "dft", "energy_above_hull_meV_per_atom": 10, "magnetic_order": "antiferromagnetic"}, "notes_on_the_results": {"notes": ["Two bands of one spin meet at the conduction bottom.", "The magnetic cell is twice as large as the crystal's primitive cell. That folds the bands, so the next band can be the same one, brought from another wavevector."], "on_the_method": {"known_error": "We have no test on magnets or on bands as narrow as its holes', whose masses depend strongly on the functional and the U, and whose real carriers often hop as small polarons."}}, "run_times": {"this_property": ["r²SCAN+U single point with band energies, 9 runs (40 atoms, 75 k-points, spin-polarised): from 55 s (bands at 1 k-point) to 6.6 min (bands at 259 k-points) on 16 vCPUs (AMD EPYC), summing to 36 min.", "BoltzTraP2, band interpolation and Boltzmann transport (40 atoms, 12 bands, 526 irreducible k-points): 19 s on 4 vCPUs (AMD EPYC).", "Together these used 9.6 vCPU-hours."]}}